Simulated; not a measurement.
{"formula": "MgSe2", "space_group": "Pa-3", "property": "Raman spectrum", "method": {"name": "harmonic modes at Γ, from force constants, Born charges and Raman tensors by perturbation theory in r²SCAN, with Placzek's formula for a powder's areas at 532 nm and 300 K, off resonance", "program": "The DFT code, with our own scripts for the modes, their symmetries and their areas", "known_error": "In our tests on 40 insulators, half of 110 measured Raman lines were met within 1.4%, and nine in ten within 7%; the line of largest area was the one that is measured strongest in 8 of 10 crystals (whose spectra we took from memory), and no efficiency was set against a measured one."}, "notes": ["Strongest means of largest area. Widths aren't calculated, and a narrow line may stand taller.", "Only a few kinds of bond are examined in naming a mode's motion, so it may also stretch others.", "The remaining notes are on the crystal's structure and ground state.", "The gap in r²SCAN is typically 20 to 30% too narrow, by our tests."], "caution": "Some of these results are doubtful; see the notes after them.", "structure": {"cell": {"a": 6.473}, "sites": [["Mg", "4a", 0, 0, 0], ["Se", "8c", 0.394, 0.394, 0.394]], "relaxed_in": "r²SCAN", "starting_structure": "a calculated one from the Materials Project"}, "values": {"lines_allowed_by_symmetry": 5, "strongest_line_cm-1": 273, "strongest_line_percent_of_area": 40, "strongest_line_efficiency_1e-9_per_cm_per_sr": 3400, "total_efficiency_1e-9_per_cm_per_sr": 8600, "lines": [{"frequency_cm-1": 133, "symmetry": "Tg", "area_percent_of_strongest": 80, "kinetic_energy_and_motion": "Se 100%; turns Se₂ groups"}, {"frequency_cm-1": 153, "symmetry": "Eg", "area_percent_of_strongest": 3, "kinetic_energy_and_motion": "Se 100%; turns Se₂ groups"}, {"frequency_cm-1": 153, "symmetry": "Tg", "area_percent_of_strongest": 8, "kinetic_energy_and_motion": "Se 100%; turns Se₂ groups"}, {"frequency_cm-1": 273, "symmetry": "Tg", "area_percent_of_strongest": 61, "kinetic_energy_and_motion": "Se 100%; stretches Se–Se"}, {"frequency_cm-1": 273, "symmetry": "Ag", "area_percent_of_strongest": 100, "kinetic_energy_and_motion": "Se 100%; stretches Se–Se"}], "optical_modes_by_where_symmetry_allows_them": {"Raman": "Ag + Eg + 3Tg", "infrared": "5Tu", "neither Raman nor infrared": "2Au + 2Eu"}, "mean_electronic_permittivity": 6.42}, "ground_state": {"method": "r²SCAN", "program": "dft", "energy_above_hull_meV_per_atom": 0, "magnetic_order": "none"}, "notes_on_the_results": {"notes": ["The line at 133 cm⁻¹ is 80% as strong as the strongest, so a small error could make them change places.", "A spectrum might not resolve the strongest and the line at 272.8 cm⁻¹. As one line, they would have an efficiency of 5471 × 10⁻⁹ per cm and steradian, but only vibrations that symmetry makes equal count as one line here.", "In the vibration at 273 cm⁻¹, with the largest move of an atom taken as 0.1 Å, the first-order changes of length include +0.20 Å for Se–Se (2.38 Å long) and −0.02 Å for Mg–Se (2.73 Å long).", "With a least direct gap of only 2.18 eV in r²SCAN, the Raman strengths are rough, and in our test a gap of 1.2 eV gave ZnO the wrong strongest line. They grow fast as a gap narrows, so any error in the gap shows in them, and a laser of 2.33 eV that is near the real gap, or above it, gives other strengths, by resonance.", "A separate calculation of its harmonic spectrum, by frozen waves, found no imaginary mode at its own wavevectors."]}, "run_times": {"this_property": ["r²SCAN DFPT Γ-point phonons, permittivity and Born charges with their ground state (12 atoms, 54 k-points, further k-points of its own for the field's response): 22 s on 16 vCPUs (AMD EPYC).", "r²SCAN DFPT Raman tensors and χ⁽²⁾ with their ground state (12 atoms, 4×4×4 k-mesh, further k-points of its own for the field's response): 35 s on 16 vCPUs (AMD EPYC).", "Together these used 15 vCPU-minutes."]}}